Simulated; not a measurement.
{"formula": "LaFe2Al10", "space_group": "Cmcm", "property": "magnetic ground state among collinear orders", "method": {"name": "r²SCAN", "program": "dft", "known_error": "On metals of V to Ni other than oxides and halides in our tests, it told rightly whether a magnet has a net moment or is an antiferromagnet in 82 of 96, made strong magnets' net moments 14% too large on average, and gave moments to 13 of 22 that have no magnetic order. Its competing phases and elements may have used any of our builds. Put on one zero, their energies agreed within 0.13 meV per atom in nine of ten, but about one magnetic run in fifty ended in another state."}, "notes": ["The moments are spins alone, and a site's is that within a sphere whose radius is about 0.4 of its atom's shortest bond.", "r²SCAN puts the magnetic metals Cr, Fe and Co too low in energy beside many of their compounds, so one that has been made can seem unstable, most of all where that element is among its competing phases.", "Plain r²SCAN's moments in the antiferromagnetic metals that we tested were about right where the measured ones are large, but 1 to 2 μB too high where those are about 2 μB or less. Plain r²SCAN also gives moments, small or large, to many metals that have no magnetic order."], "caution": "Some of these results are doubtful; see the notes after them.", "structure": {"cell": {"a": 8.984, "b": 10.202, "c": 9.042}, "sites": [["La", "4c", 0, 0.1212, 0.25], ["Fe", "8d", 0.25, 0.25, 0], ["Al", "8e", 0.2303, 0, 0], ["Al", "8f", 0, 0.1658, 0.5995], ["Al", "8f", 0, 0.3779, 0.0531], ["Al", "8g", 0.1483, 0.6273, 0.25], ["Al", "8g", 0.231, 0.3608, 0.25]], "relaxed_in": "r²SCAN", "starting_structure": "a calculated one from the Materials Project"}, "values": {"magnetic_order": "antiferromagnetic", "kind_of_order_is_decided_in_this_method": true, "net_moment_μB_per_formula_unit": 0.0, "site_moments_μB": {"Fe": [1.3, -1.3]}}, "ground_state": {"method": "r²SCAN", "program": "dft", "energy_above_hull_meV_per_atom": 8}, "notes_on_the_results": {"notes": ["With no atom moved, an order that alternates from cell to cell lies 18 meV per Fe lower than the order that the search found.", "Spins are parallel out to 4.49 Å, and opposed in all of the Fe–Fe pairs at 4.52 Å and in none at 5.10 Å. The spins form alternating (001) layers, 4.5 Å apart.", "This is the lowest state found from eight collinear starts. With the two compared states relaxed and with the full k-points, this state lies 15.2 meV per Fe below parallel spins.", "In the relaxed state with parallel spins, an ion's moment is under half of its size here, so that difference isn't a coupling of the spins."]}}